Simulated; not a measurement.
{"formula": "SrFeRuGe2", "space_group": "I-4m2", "property": "electric field gradients and quadrupole couplings", "method": {"name": "r²SCAN", "program": "dft", "known_error": "In our tests on 74 crystals, none a known magnet or with a U, 83 quadrupole couplings lay typically 10% from the measured ones, but small ones can be far off, and in four salts with nearly degenerate d orbitals Fe's Mössbauer splittings were mostly 1.6 to 3 times too large."}, "notes": ["The gradients are for atoms at rest. Vzz is the tensor's principal value of largest size. A coupling is the size of eQVzz/h, for the isotope's tabulated quadrupole moment Q (Stone, IAEA, INDC(NDS)-0833, 2021).", "The gradients are those of the magnetic state, whose order, uneven filling of the orbitals or slight distortion can give a site a gradient or an asymmetry that the structure's symmetry forbids. Where it makes a site's atoms differ, the largest is given. An NQR line leaves out the hyperfine field of that order, which would split it.", "The remaining notes are on the crystal's structure and ground state.", "r²SCAN puts the magnetic metals Cr, Fe and Co too low in energy beside many of their compounds, so one that has been made can seem unstable, most of all where that element is among its competing phases.", "A non-collinear magnetic order, of which none was calculated, may be lower.", "r²SCAN can give a metal moments that are too large, or that the real one lacks, and can choose the wrong order."], "caution": "Some of these results are doubtful; see the notes after them.", "values": {"sites": {"Sr": {"Vzz_1e21_V_per_m2": -4.49, "asymmetry": 0.0, "isotope": "87Sr", "quadrupole_coupling_size_MHz": 33.1, "highest_NQR_line_MHz": 5.52}, "Fe": {"Vzz_1e21_V_per_m2": -1.07, "asymmetry": 0.0}, "Ru": {"Vzz_1e21_V_per_m2": -0.81, "asymmetry": 0.0, "isotope": "101Ru", "quadrupole_coupling_size_MHz": 9.03, "highest_NQR_line_MHz": 2.71}, "Ge": {"Vzz_1e21_V_per_m2": 7.35, "asymmetry": 0.33, "Vzz_axis": "along c", "isotope": "73Ge", "quadrupole_coupling_size_MHz": 34.8, "highest_NQR_line_MHz": 5.76}}}, "structure": {"cell": {"a": 4.061, "c": 11.367}, "sites": [["Sr", "2a", 0, 0, 0], ["Fe", "2c", 0, 0.5, 0.25], ["Ru", "2d", 0, 0.5, 0.75], ["Ge", "4e", 0, 0, 0.3712]], "relaxed_in": "r²SCAN", "starting_structure": "a calculated one from the Alexandria database"}, "ground_state": {"method": "r²SCAN", "program": "dft", "energy_above_hull_meV_per_atom": 53, "magnetic_order": "ferromagnetic", "kind_of_order_is_decided_in_this_method": false}, "notes_on_the_results": {"notes": ["By Löwdin's projections, Ge's p orbital along the axis of Vzz holds 0.92 electrons, and the two across it 1.05 each on average. These counts move charge from anions to cations, so they compare only between sites with like neighbours, and to about 0.03 electron. In our tests an imbalance of under 0.2 electron followed the gradient poorly.", "At Sr, Fe and Ru, a coarser mesh of k-points may change the gradient by up to a quarter, or by 0.04 × 10²¹ V/m² where it is small.", "The remaining notes are on the crystal's structure and ground state.", "The magnetic order is undecided, since the lowest states are too close to rank with confidence."]}, "run_times": {"this_property": ["r²SCAN single point with electric field gradients (5 atoms, 4,000 k-points, spin-polarised): 66 s on 16 vCPUs (AMD EPYC).", "r²SCAN single point with electric field gradients (5 atoms, 2,048 k-points, spin-polarised): 2.1 min on 4 vCPUs (AMD EPYC).", "r²SCAN single point (5 atoms, 12×12×12 k-mesh, spin-polarised): 2.0 min on 4 vCPUs (AMD EPYC).", "Together these used 34 vCPU-minutes."]}}